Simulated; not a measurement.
{"formula": "C5H13NO", "space_group": "P2_1/c", "property": "orbital make-up of the electronic states", "method": {"name": "r²SCAN+rVV10, with Löwdin's projections of the states", "program": "our DFT code", "known_error": "In our tests on 61 crystals, our DFT code and VASP agreed within 0.05 eV on a centre and 1 point on a share nine times in ten, but another choice of orbitals often changes a share by 10 to 60% of itself, and typically moves a centre by 0.1 eV, or by 0.3 for an early metal's d and 0.7 for a metal's p."}, "notes": ["Our DFT code projects the states on free atoms' orbitals, made orthogonal by Löwdin's method, and our own script averages over energy, so counts and shares are approximate.", "A shell's centre is the mean energy of the middle 80% of its filled states, over all its element's atoms, and its marks are the means around their 10% and 90% points. Its count includes its share of the bonds, so a formally empty shell has one too.", "What a shell has below the lowest energy that is counted, as in the 2s bands of N, O and F, is left out, so its count can be short.", "Energies are from the valence-band top, and states are counted down to −12 eV. A shell may have gaps between its marks, so its centre is a mean and needn't be a level. Weight in a distant band can pull a mark far out, and the centre too.", "The shares of the highest filled and the lowest empty state are means over any states that are degenerate with them. Those within 0.3 eV can differ, since a flatter band nearby can outweigh that state.", "The rest of the states lies in shells that aren't named, such as most elements' outer s, or in no orbital, as between the atoms.", "The remaining notes are on the crystal's structure and ground state.", "In a crystal of molecules, the gap in r²SCAN+rVV10 was typically 35 to 45% narrower than by G₀W₀ in our tests."], "caution": "The crystal's structure or ground state is in some doubt; see the notes after the results.", "structure": {"cell": {"a": 12.537, "b": 4.41, "c": 10.895, "beta": 100.79}, "sites": [["C", "4e", 0.0974, 0.1138, 0.4108], ["C", "4e", 0.1384, 0.1296, 0.2847], ["C", "4e", 0.1939, 0.5023, 0.0076], ["C", "4e", 0.2579, 0.0317, 0.3142], ["C", "4e", 0.266, 0.6682, 0.9302], ["H", "4e", 0.029, 0.5425, 0.9029], ["H", "4e", 0.0684, 0.1666, 0.9377], ["H", "4e", 0.0913, 0.5255, 0.7171], ["H", "4e", 0.1284, 0.1449, 0.7429], ["H", "4e", 0.1693, 0.6479, 0.0785], ["H", "4e", 0.2405, 0.1863, 0.5567], ["H", "4e", 0.2291, 0.6122, 0.4015], ["H", "4e", 0.2847, 0.5859, 0.7371], ["H", "4e", 0.312, 0.2274, 0.3375], ["H", "4e", 0.3845, 0.6047, 0.5546], ["H", "4e", 0.4078, 0.5349, 0.0409], ["H", "4e", 0.4613, 0.7139, 0.3828], ["H", "4e", 0.495, 0.1319, 0.7304], ["O", "4e", 0.4854, 0.1896, 0.1749], ["N", "4e", 0.3783, 0.723, 0.9914]], "relaxed_in": "r²SCAN+rVV10", "starting_structure": "a measured one from the Crystallography Open Database"}, "values": {"filled_shells": {"C 2p": {"electrons_per_atom": 3.0, "centre_eV": -4.03, "lower_mark_eV": -7.8, "upper_mark_eV": -2.0}, "H 1s": {"electrons_per_atom": 0.6, "centre_eV": -4.76, "lower_mark_eV": -8.7, "upper_mark_eV": -2.0}, "O 2p": {"electrons_per_atom": 5.0, "centre_eV": -3.31, "lower_mark_eV": -7.0, "upper_mark_eV": -1.0}, "N 2p": {"electrons_per_atom": 4.1, "centre_eV": -3.87, "lower_mark_eV": -7.6, "upper_mark_eV": -0.1}}, "shares_within_0.3_eV_of_the_valence_band_top_percent": {"N 2p": 59, "C 2p": 20, "O 2p": 11, "H 1s": 4, "the rest": 6}, "shares_within_0.3_eV_of_the_conduction_band_bottom_percent": {"H 1s": 45, "C 2p": 17, "N 2p": 1, "the rest": 36}, "shares_of_the_highest_filled_state_percent": {"N 2p": 58, "C 2p": 21, "O 2p": 11, "H 1s": 3, "the rest": 6}, "shares_of_the_lowest_empty_state_percent": {"H 1s": 47, "C 2p": 16, "N 2p": 2, "the rest": 36}}, "ground_state": {"method": "r²SCAN+rVV10", "program": "our DFT code", "energy_above_hull_meV_per_atom": 62, "magnetic_order": "none"}, "notes_on_the_results": {"notes": ["The remaining notes are on the crystal's structure and ground state.", "Its volume ends 10% smaller and its cell's b ends 6% shorter than in the measured structure from which it began. The calculation leaves out thermal and zero-point expansion.", "Learned potentials relaxed some other structures of this formula and put them higher, and DFT didn't calculate them, so one may still be lower."]}, "run_times": {"this_property": ["Our DFT code, r²SCAN+rVV10 single point with density of states (80 atoms, 54 k-points, 390-point k-mesh for the density of states): 1.8 min on 16 vCPUs (Intel Xeon)."]}}